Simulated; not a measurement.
{"formula": "Zn3SeS2", "space_group": "Cc", "property": "point defect", "of": {"defect": "Al on Zn's site", "site": ["Zn", "4a", 0, 0.0828, 0]}, "method": {"name": "HSE06 supercell at one k-point, with the atoms held where r²SCAN left them after a search in PBEsol, and corrected for its size", "program": "VASP 6.6.1, with our DFT code for the band gap and the permittivities, and pydefect 0.10.1 for the correction", "known_error": "Twenty donors' levels were 0.13 eV from measured ones on average, but the eight deeper than 0.1 eV were 0.3 off and the worst 1.2."}, "notes": ["Charges from +1 to −1 were calculated, in a supercell of 48 atoms whose images lie 10.3 Å apart. There, at one mean-value k-point, away from Γ, VASP relaxed 14 defect structures with PBEsol, and then, with r²SCAN, the best at each charge that the defect held. A relaxation stops, often at its first step in the second functional, once it is predicted to gain under 4 meV more in the first or 8 meV in the second, and that gain is counted. One that runs out of steps may have up to 50 meV left. The size correction (after Kumagai and Oba) uses a static permittivity of 8.9. Of three sites it is on the one that is lowest at a charge of +1, by 0.00 and 0.00 eV in PBEsol. Its other charges were started only there, and on another site its levels may differ.", "Only the nearest neighbours are listed, so longer bonds may be left out.", "The remaining notes are on the crystal's structure and ground state.", "The gap in r²SCAN is typically 20 to 30% too narrow, by our tests."], "caution": "Some of these results are doubtful; see the notes after them.", "structure": {"cell": {"a": 6.712, "b": 11.63, "c": 6.71, "beta": 109.46}, "sites": [["Zn", "4a", 0, 0.0828, 0], ["Zn", "4a", 0.0152, 0.2437, 0.5009], ["Zn", "4a", 0.0183, 0.4102, 0.0132], ["Se", "4a", 0.386, 0.0848, 0.1288], ["S", "4a", 0.3857, 0.2524, 0.6301], ["S", "4a", 0.3865, 0.417, 0.1297]], "relaxed_in": "r²SCAN", "starting_structure": "a calculated one from the Alexandria database"}, "values": {"host_band_gap_eV": 2.98, "stable_charges": [1, 0], "transition_levels": [{"charges": "+1/0", "above_valence_band_eV": 2.95, "below_conduction_band_eV": 0.03, "kind": "shallow donor"}]}, "ground_state": {"method": "r²SCAN", "program": "our DFT code", "energy_above_hull_meV_per_atom": 6, "magnetic_order": "none"}, "notes_on_the_results": {"notes": ["VASP then ran HSE06 on two of the defect's structures and on the perfect cell, with the atoms held. Those are the states that were stable in r²SCAN or might become so, and the hybrid hasn't tested any other charge. The valence-band top is the perfect cell's highest level, moved by r²SCAN's step from its k-point to the true top, and the gap of 3.0 eV is HSE06's by our DFT code.", "As the Fermi level rises through the gap, the defect's charge goes from +1 to 0. (+1/0) is shallow: no deeper state of its electron was found, and a hydrogen-like model with a calculated band mass of 0.18 free-electron masses binds it by roughly 0.031 eV. No negative state was found to be stable in the gap.", "Counting from the valence-band top, the study from r²SCAN's energies, in the same gap, has (+1/0) shallow, about 0.031 eV from the conduction-band bottom by a hydrogen-like model.", "At a charge of +1, it has 3 S at 2.28 Å and 1 Se at 2.38 Å, where Zn had 3 S at 2.34 Å and 1 Se at 2.44 Å.", "In HSE06 some of the charge is in a band at a charge of 0, so that state is left out.", "These further numbers aren't settled. A state at a charge of 0 isn't counted, since some of the charge is in a band. If it is counted, then by HSE06's own states, at +1 and 0, (+1/0) lies 0.54 eV inside the conduction band. The energy of so spread an electron depends on the cell. At its one k-point, the perfect crystal's lowest empty level lies 0.94 eV above the conduction-band bottom, and the electron gains up to 0.13 eV by exchange with itself.", "A shallow level's depth isn't the hybrid's own, since the model takes its mass and permittivity from the study in r²SCAN. HSE06 often makes so wide a gap too narrow, by a few tenths of an eV or, in the widest, by over 2 eV, so levels may lie further from one edge or both than is given, and one just inside the true gap may be missed."]}, "run_times": {"this_property": ["Our DFT code, r²SCAN single point (12 atoms, 36 k-points): 7 s on 4 vCPUs (Intel Xeon 6975P-C).", "Our DFT code, HSE06 single point with band energies (12 atoms, 36 k-points, bands at 1 k-point): 80 s on 16 vCPUs (AMD EPYC).", "Our DFT code, r²SCAN single point with band energies (12 atoms, 100 k-points, bands at 4 k-points): 27 s on 4 vCPUs (AMD EPYC).", "Our DFT code, r²SCAN DFPT Γ-point phonons, permittivity and Born charges with their ground state (12 atoms, 4×4×4 k-mesh, further k-points of its own for the field's response): 79 s on 16 vCPUs (AMD EPYC).", "pydefect, finite-size charge corrections, 14 runs: 2 s each on 4 vCPUs, summing to 28 s.", "Its runs, timed or not, include those on the perfect crystal, and the semilocal search for the defect's structures."]}}